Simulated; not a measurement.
{"formula": "As2Se3", "space_group": "P-1", "property": "point defect", "of": {"defect": "P on Se's site", "site": ["Se", "2i", 0.2316, 0.3792, 0.2438]}, "method": {"name": "r²SCAN+rVV10 supercell at one k-point, searched from several starting structures in PBEsol, corrected for its size, and set against HSE06's band edges", "program": "VASP 6.6.1, with our DFT code for the band edges and the permittivity, and pydefect 0.10.1 for the correction", "known_error": "Twenty-four acceptors' levels were 0.26 eV from measured ones on average, and mostly too deep; formation energies were 0.5 eV off for Schottky and Frenkel pairs, nearly all in halides, and a like calculation of neutral oxygen vacancies was 0.8 eV off."}, "notes": ["Charges from +1 to −1 were calculated, in a supercell of 60 atoms whose images lie 11.0 Å apart. There, at one mean-value k-point, away from Γ, VASP relaxed twelve defect structures with PBEsol, and then, with r²SCAN+rVV10, the best at each charge that the defect held. A relaxation stops, often at its first step in the second functional, once it is predicted to gain under 4 meV more in the first or 8 meV in the second, and that gain is counted. One that runs out of steps may have up to 50 meV left. The size correction (after Kumagai and Oba) uses a static permittivity of 7.2 to 10.2 by axis. Of three sites it is on the one that is lowest at a charge of −1, by 0.09 and 0.11 eV in PBEsol. Its other charges were started only there, and on another site its levels may differ. Of the six sites that Se has, only three were calculated.", "Only the nearest neighbours are listed, so longer bonds may be left out.", "The remaining notes are on the crystal's structure and ground state.", "The gap in r²SCAN+rVV10 is typically 20 to 30% too narrow, by our tests."], "structure": {"cell": {"a": 6.063, "b": 9.103, "c": 10.547, "alpha": 102.12, "beta": 102.63, "gamma": 89.73}, "sites": [["As", "2i", 0.0573, 0.1292, 0.1643], ["As", "2i", 0.1786, 0.8173, 0.3373], ["As", "2i", 0.3925, 0.6878, 0.6667], ["As", "2i", 0.3942, 0.3701, 0.8275], ["Se", "2i", 0.0545, 0.2848, 0.8804], ["Se", "2i", 0.0854, 0.0779, 0.3829], ["Se", "2i", 0.2316, 0.3792, 0.2438], ["Se", "2i", 0.2604, 0.4275, 0.6104], ["Se", "2i", 0.3219, 0.7824, 0.8853], ["Se", "2i", 0.4955, 0.881, 0.2551]], "relaxed_in": "r²SCAN+rVV10", "starting_structure": "a guess, made by putting other elements into another crystal's structure, and relaxing or resizing it with learned potentials"}, "values": {"host_band_gap_eV": 1.9, "stable_charges": [1, 0, -1], "transition_levels": [{"charges": "+1/0", "above_valence_band_eV": 0.45, "below_conduction_band_eV": 1.46}, {"charges": "0/-1", "above_valence_band_eV": 0.85, "below_conduction_band_eV": 1.05}], "formation_energy_with_fermi_level_at_valence_band_top_eV": {"+1": 0.74, "0": 1.19, "-1": 2.04}, "formation_energy_with_fermi_level_in_mid_gap_eV": 1.09, "growth_for_these_energies": {"favours_the_defect": "most", "chemical_potentials_from_elements_at_0_K_eV": {"P": -0.02, "Se": -0.14}, "in_equilibrium_with": ["solid As₄Se₄ from the Materials Project", "solid PSe from the Materials Project"]}, "unpaired_electrons": {"+1": 0, "0": 1, "-1": 0}, "capture_of_a_carrier": {"charge_before": 0, "captures": "electron", "zero_phonon_line_eV": 1.05, "relaxation_energy_eV": 0.41, "mean_phonon_energy_meV": 15, "huang_rhys_factor": 27.7, "classical_barrier_to_nonradiative_capture_eV": 0.25, "emission_peak_if_radiative_eV": 0.64, "emission_width_at_300_K_eV": 0.35}}, "ground_state": {"method": "r²SCAN+rVV10", "program": "our DFT code", "energy_above_hull_meV_per_atom": 21, "magnetic_order": "none"}, "notes_on_the_results": {"notes": ["Aligned by the mean electrostatic potential, HSE06's valence-band top lies 0.22 eV below r²SCAN+rVV10's, and its conduction-band bottom 0.27 eV above r²SCAN+rVV10's, whose gap is 1.41 eV with the supercell's settings. Unless it is said below, a deep level stays put while those edges move, so its depth changes by that edge's shift.", "At a charge of −1, it has 2 As at 2.30 Å, where Se had 2 As at 2.41 Å, and lies 0.4 Å off the site. At a charge of 0, with one unpaired electron and 50% of the atoms' spin on one As, it has 2 As at 2.36 Å and 1 Se at 2.37 Å, where Se had 2 As at 2.41 Å, and lies 0.8 Å off the site. At a charge of +1, it has 1 Se at 2.36 Å and 2 As at 2.37 Å, where Se had 2 As at 2.41 Å, and lies 1.0 Å off the site.", "At a charge of 0 the defect can capture an electron from the conduction-band bottom, which frees 1.05 eV. The atoms then move, by 8.9 amu^½ Å in mass-weighted distance, and give 0.41 eV to phonons, so the emission peaks at 0.64 eV. By the forces that set off that motion, the phonons' mean energy is 15 meV, and so the Huang–Rhys factor is 28. That makes the band 0.18 eV wide at half its height in the cold, and 0.35 eV at 300 K. The two states' parabolas cross 0.25 eV up, which is the classical barrier to capture without light. Any error in HSE06's gap passes into these energies. Stiff modes rule the phonons' mean energy, so the Huang–Rhys factor is a lower bound. In our tests in GaN, this method's emission peaks were 0.15 to 0.9 eV too low.", "The remaining notes are on the crystal's structure and ground state.", "The crystal lies 21 meV per atom above another structure of this formula, a measured one (COD 9011471) in space group P2_1/c."]}, "run_times": {"this_property": ["Our DFT code, r²SCAN single point (20 atoms, 24 k-points): 25 s on 4 vCPUs (AMD EPYC).", "Our DFT code, r²SCAN single point (20 atoms, 72 k-points): 20 s on 16 vCPUs (AMD EPYC).", "Our DFT code, r²SCAN single point with band energies, 3 runs (20 atoms, 24 k-points): from 15 s (bands at 15 k-points) to 26 s (bands at 84 k-points) on 16 vCPUs (AMD EPYC), summing to 61 s.", "Our DFT code, HSE06 single point with band energies (20 atoms, 30 k-points, bands at 4 k-points): 6.8 min on 32 vCPUs (Intel Xeon).", "Our DFT code, r²SCAN single point with band energies (20 atoms, 45 k-points, bands at 4 k-points): 17 s on 16 vCPUs (Intel Xeon).", "Our DFT code, r²SCAN DFPT Γ-point phonons, permittivity and Born charges with their ground state (20 atoms, 36 k-points, further k-points of its own for the field's response): 4.5 min on 16 vCPUs (Intel Xeon).", "pydefect, finite-size charge corrections, 17 runs: 1 to 3 s each on 4 vCPUs (AMD EPYC), summing to 39 s.", "Its runs, timed or not, include those on the perfect crystal, and any on an element, but not those behind its hull of competing phases."]}}